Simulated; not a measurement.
{"formula": "Ag2MgSnSe4", "space_group": "I-4", "property": "surface energy and band edges", "of": {"face": "(1 1 2)", "terminations": ["3 Se (out of 4 Se), with Ag2MgSn at 0.85 Å beneath it as cut", "Se (out of 4 Se), with Ag2MgSn at 2.55 Å beneath it as cut"]}, "method": {"name": "r²SCAN+rVV10 on a slab, with HSE06 for the band edges that are marked so", "program": "dft", "known_error": "In our tests on ten faces, ionisation energies were on average 0.4 eV off in HSE06 and 0.8 in r²SCAN, and up to 1.1 and 1.7 too low (MgO), and seven faces' affinities 0.3 and 0.4 eV off on average, and up to 0.9 and 1.2; the surface energy is untested."}, "notes": ["The band edges are the crystal's own, and leave out the face's states in the gap, which either side may hold.", "The cut shares one plane's atoms unevenly between the two sides, and a face that ends in a whole plane can have very different values.", "The cut breaks 6.4 Ag–Se (2.63 to 2.65 Å) and 3.2 Mg–Se (2.56 Å) bonds per nm², for the two new faces together.", "The slab's two sides differ, so its energy and stress are their means, and any pair of numbers is in the order of the terminations.", "The slab is bare and stoichiometric. A learned potential (PET-OMat) chose its cut and starting positions, from which r²SCAN+rVV10 relaxed it, with its middle held. A reconstruction may have been missed.", "The values leave out spin–orbit coupling.", "The remaining notes are on the crystal's structure and ground state.", "r²SCAN+rVV10 puts Cu's and Ag's filled d levels too high, so such a compound's gap is typically 0.6 to 1.1 eV too narrow, and can close."], "caution": "Some of these results are doubtful; see the notes after them.", "structure": {"cell": {"a": 6.075, "c": 11.688}, "sites": [["Ag", "2a", 0, 0, 0], ["Ag", "2c", 0, 0.5, 0.25], ["Mg", "2b", 0, 0, 0.5], ["Sn", "2d", 0, 0.5, 0.75], ["Se", "8g", 0.2378, 0.2527, 0.6245]], "relaxed_in": "r²SCAN+rVV10", "starting_structure": "a calculated one from the Alexandria database", "slab": {"atoms": 40, "thickness_A": 17.3, "surface_cell": {"a": 7.25, "b": 8.59, "gamma": 90.0}}}, "values": {"mean_surface_energy_J_per_m2": 0.6, "ionisation_energy_eV": [6.11, 6.62], "electron_affinity_eV": [5.38, 5.89], "ionisation_energy_hse06_eV": [6.51, 7.01], "electron_affinity_hse06_eV": [5.2, 5.7], "filled_surface_states_above_valence_top_eV": 0.41, "mean_tensile_surface_stress_averaged_over_directions_N_per_m": 0.0, "outer_atoms_move_out_from_slab_middle_A": [{"Se": {"least": 0.07, "greatest": 0.36}}, {"Se": 0.2}]}, "ground_state": {"method": "r²SCAN+rVV10", "program": "dft", "energy_above_hull_meV_per_atom": 19, "magnetic_order": "none"}, "notes_on_the_results": {"notes": ["Another cut of this face, which the learned potential puts about as low or lower, wasn't calculated to the end or failed a check."]}, "run_times": {"this_property": ["The learned potential PET-OMat, first guess at the structure, which DFT may not use (8 atoms): 9 s on 4 vCPUs (AMD EPYC).", "The learned potential PET-OMat, screening and relaxations of candidate slabs, 5 runs (at most 128 atoms): from 48 s (1 face) to 6.3 min (14 faces) on 16 vCPUs (AMD EPYC), summing to 11 min.", "r²SCAN+rVV10 single point, 36 runs: from 18 s (32 atoms, 6 k-points, cell with vacuum) to 7.1 min (96 atoms, 25 k-points, cell with vacuum) on 16 vCPUs, summing to 60 min.", "r²SCAN+rVV10 single point, 4 runs (8 atoms): from 21 s (128 k-points) to 37 s (165 k-points) on 4 vCPUs (AMD EPYC), summing to 2.0 min.", "r²SCAN+rVV10 relaxation in a fixed cell, 7 runs (cell with vacuum): from 46 s (32 atoms, 8 k-points, 7 steps) to 4.7 min (64 atoms, 8 k-points, 9 steps) on 16 vCPUs, summing to 15 min.", "r²SCAN+rVV10 single point with band energies, 3 runs (cell with vacuum): from 88 s (40 atoms, 16 k-points, bands at 20 k-points) to 3.6 min (64 atoms, 15 k-points, bands at 17 k-points) on 16 vCPUs (AMD EPYC), summing to 7.2 min.", "r²SCAN+rVV10 single point with band energies, 2 runs (8 atoms, bands at 1 k-point): 11 s (75 k-points) and 14 s (5×5×5 k-mesh) on 4 vCPUs (AMD EPYC).", "HSE06 single point (8 atoms, 75 k-points): 18 s on 16 vCPUs (AMD EPYC).", "HSE06 single point (48 atoms, 6 k-points, cell with vacuum): 31 min on 32 vCPUs (AMD EPYC).", "HSE06 single point, 2 runs (6 k-points, cell with vacuum): 10 min (24 atoms) and 19 min (32 atoms) on 16 vCPUs (AMD EPYC).", "Together these used 50 vCPU-hours.", "These runs were for 8 cuts of its faces together."]}}